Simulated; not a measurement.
{"formula": "RhSnBi", "space_group": "F-43m", "property": "Mössbauer parameters", "of": {"nucleus": "119Sn"}, "method": {"name": "r²SCAN", "program": "dft", "known_error": "In our tests its isomer shifts missed 27 measured ones by 0.12 mm/s on average, and its splittings were typically a quarter off, and too large for tin(II)."}, "notes": ["The parameters are for atoms at rest. Velocities are for the γ ray of 23.87 keV.", "The isomer shift is against CaSnO₃ or SnO₂, from the density at the nucleus by a straight line that is fitted to the measured shifts of 27 sites. How well it ranks similar crystals hasn't been tested.", "The values leave out spin–orbit coupling."], "values": {"sites": {"Sn": {"isomer_shift_mm_per_s": 2.13, "quadrupole_splitting_mm_per_s": 0}}}, "structure": {"cell": {"a": 6.53}, "sites": [["Rh", "4a", 0, 0, 0], ["Sn", "4c", 0.25, 0.25, 0.25], ["Bi", "4d", 0.75, 0.75, 0.75]], "relaxed_in": "r²SCAN", "starting_structure": "a calculated one from the Alexandria database"}, "ground_state": {"method": "r²SCAN", "program": "dft", "energy_above_hull_meV_per_atom": 122, "magnetic_order": "none"}, "notes_on_the_results": {"notes": ["By Löwdin's projections, Sn's valence shell holds 1.52 s and 2.46 p electrons. These counts move charge from anions to cations, so they compare only between sites with like neighbours, and to about 0.03 electron. In a few test crystals an s electron was worth about +3.6 mm/s of shift, and a p electron −0.4.", "The remaining notes are on the crystal's structure and ground state.", "Spin–orbit coupling takes the ground state's density of states at the Fermi level from 0.58 to 0.45 per eV per atom."]}, "run_times": {"this_property": ["r²SCAN single point with electric field gradients, 2 runs (3 atoms): 20 s (18×18×18 k-mesh) and 43 s (24×24×24 k-mesh) on 4 vCPUs (Intel Xeon).", "r²SCAN single point (3 atoms, 15×15×15 k-mesh): 13 s on 4 vCPUs (Intel Xeon).", "Together these used 5.1 vCPU-minutes."]}}